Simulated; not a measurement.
{"formula": "Cr2Ni6Rh", "space_group": "Fmmm", "property": "electric field gradients and quadrupole couplings", "method": {"name": "r²SCAN", "program": "our DFT code", "known_error": "In our tests on 74 crystals, none a known magnet or with a U, 83 quadrupole couplings lay typically 10% from the measured ones, but small ones can be far off, and in four salts with nearly degenerate d orbitals Fe's Mössbauer splittings were mostly 1.6 to 3 times too large."}, "notes": ["The gradients are for atoms at rest. Vzz is the tensor's principal value of largest size. A coupling is the size of eQVzz/h, for the isotope's tabulated quadrupole moment Q (Stone, IAEA, INDC(NDS)-0833, 2021). A site's number counts its element's sites in the structure's order.", "The remaining notes are on the crystal's structure and ground state.", "r²SCAN puts the magnetic metals Cr, Fe and Co too low in energy beside many of their compounds, so one that has been made can seem unstable, most of all where that element is among its competing phases.", "r²SCAN can give a metal moments that are too large, or that the real one lacks, and can choose the wrong order."], "caution": "Some of these results are doubtful; see the notes after them.", "values": {"sites": {"Cr": {"Vzz_1e21_V_per_m2": -0.58, "asymmetry": 0.59, "isotope": "53Cr", "quadrupole_coupling_size_MHz": 2.11, "highest_NQR_line_MHz": 1.11}, "Ni1": {"Vzz_1e21_V_per_m2": -1.74, "asymmetry": 0.05, "isotope": "61Ni", "quadrupole_coupling_size_MHz": 6.83, "highest_NQR_line_MHz": 3.42}, "Ni2": {"Vzz_1e21_V_per_m2": 1.7, "asymmetry": 0.49, "isotope": "61Ni", "quadrupole_coupling_size_MHz": 6.66, "highest_NQR_line_MHz": 3.46}, "Rh": {"Vzz_1e21_V_per_m2": -6.42, "asymmetry": 0.53}}}, "structure": {"cell": {"a": 3.578, "b": 10.735, "c": 10.698}, "sites": [["Cr", "8h", 0, 0.3341, 0], ["Ni", "8i", 0, 0, 0.3272], ["Ni", "16m", 0, 0.1683, 0.1692], ["Rh", "4a", 0, 0, 0]], "relaxed_in": "r²SCAN", "starting_structure": "a calculated one from the Alexandria database"}, "ground_state": {"method": "r²SCAN", "program": "our DFT code", "energy_above_hull_meV_per_atom": 57, "magnetic_order": "ferrimagnetic"}, "notes_on_the_results": {"notes": ["By Löwdin's projections, Cr's d orbitals hold 5.05 electrons, and dxy + dx²−y² − (dxz + dyz)/2 − dz² is −0.03, with z along the axis of Vzz. These counts move charge from anions to cations, so they compare only between sites with like neighbours, and to about 0.03 electron. A positive imbalance makes Vzz more positive, but uneven p orbitals, which aren't counted, often outweigh it.", "The gradient at Ni1 and Ni2 is less sure than the known error says. In our repeats of gradients over 0.3 × 10²¹ V/m² that passed our other checks, our DFT code's and VASP's sizes differed by over a quarter at 17 of 48 sites of Ni and 12 of 44 of Ir, against 4% of all others.", "At Ni1, Ni2 and Rh, a coarser mesh of k-points may change the gradient by up to a quarter, or by 0.04 × 10²¹ V/m² where it is small.", "The gradients are those of the magnetic state, whose order, uneven filling of the orbitals or slight distortion can give a site a gradient or an asymmetry that the structure's symmetry forbids. Where it makes a site's atoms differ, the largest is given. Vzz runs from −0.58 to −0.45 at Cr, from −1.74 to −1.29 at Ni1 and from +1.56 to +1.70 at Ni2. An NQR line leaves out the hyperfine field of that order, which would split it."]}, "run_times": {"this_property": ["Our DFT code, r²SCAN single point with electric field gradients, 2 runs (18 atoms, spin-polarised): 89 s (448 k-points) and 2.7 min (900 k-points) on 16 vCPUs (AMD EPYC).", "Our DFT code, r²SCAN single point (18 atoms, 448 k-points, spin-polarised): 2.4 min on 16 vCPUs (Intel Xeon).", "Together these used 1.8 vCPU-hours."]}}